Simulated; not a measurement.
{"formula": "ScHf2Ni2", "space_group": "P4/mbm", "property": "electric field gradients and quadrupole couplings", "method": {"name": "r²SCAN", "program": "our DFT code", "known_error": "In our tests on 74 crystals, 83 quadrupole couplings of various elements lay typically 10% from the measured ones, and within 25% four times in five, though small ones can be far off."}, "notes": ["The gradients are for atoms at rest. Vzz is the tensor's principal value of largest size. A coupling is the size of eQVzz/h, for the isotope's tabulated quadrupole moment Q (Stone, IAEA, INDC(NDS)-0833, 2021).", "Spin–orbit coupling is left out, which can move the gradients at and beside Hf. In our tests it moved some heavy elements' by next to nothing, and Bi's in Bi₂Se₃ by over half.", "The gradient at Ni is less sure than the known error says. In our repeats of gradients over 0.3 × 10²¹ V/m² that passed our other checks, our DFT code's and VASP's sizes differed by over a quarter at 17 of 48 sites of Ni and 12 of 44 of Ir, against 4% of all others."], "caution": "Some of these results are doubtful; see the notes after them.", "structure": {"cell": {"a": 7.313, "c": 3.224}, "sites": [["Sc", "2a", 0, 0, 0], ["Hf", "4h", 0.1647, 0.6647, 0.5], ["Ni", "4g", 0.3743, 0.8743, 0]], "relaxed_in": "r²SCAN", "starting_structure": "a calculated one from the Alexandria database"}, "values": {"sites": {"Sc": {"Vzz_1e21_V_per_m2": 4.85, "asymmetry": 0.0, "Vzz_axis": "along c (towards a neighbouring Sc)", "isotope": "45Sc", "quadrupole_coupling_size_MHz": 25.8, "highest_NQR_line_MHz": 5.52}, "Hf": {"Vzz_1e21_V_per_m2": 13.2, "asymmetry": 0.14, "isotope": "177Hf", "quadrupole_coupling_size_MHz": 1076, "highest_NQR_line_MHz": 230}, "Ni": {"Vzz_1e21_V_per_m2": 5.3, "asymmetry": 0.49, "isotope": "61Ni", "quadrupole_coupling_size_MHz": 20.8, "highest_NQR_line_MHz": 10.8}}}, "ground_state": {"method": "r²SCAN", "program": "our DFT code", "energy_above_hull_meV_per_atom": 71, "magnetic_order": "none"}, "notes_on_the_results": {"notes": ["At Hf and Ni, a coarser mesh of k-points may change the gradient by up to a quarter, or by 0.04 × 10²¹ V/m² where it is small."]}, "run_times": {"this_property": ["Our DFT code, r²SCAN single point with electric field gradients (10 atoms, 2,176 k-points): 31 s on 16 vCPUs (Intel Xeon).", "Our DFT code, r²SCAN single point with electric field gradients (10 atoms, 1,078 k-points): 66 s on 4 vCPUs (Intel Xeon).", "Together these used 13 vCPU-minutes."]}}